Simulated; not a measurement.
{"formula": "C18H12N2O2", "space_group": "P-1", "property": "relaxed structure and formation energy", "method": {"name": "r²SCAN+rVV10", "program": "dft", "known_error": "On molecular and organic crystals with hydrogen in our tests, none with a Hubbard U, it put 14 formation energies 0.1 eV per atom below their measured enthalpies, and made volumes 5% too small, on average. Its competing phases and elements may have used any of our builds. Put on one zero, their energies agreed within 0.13 meV per atom in nine of ten, but about one magnetic run in fifty ended in another state."}, "notes": ["The hull is built from a list of measured and predicted phases of these elements, in the same method. Most of those were relaxed by a learned potential and then loosely by DFT, which in a few left the potential's cell as it was.", "The formation energy leaves out zero-point energy, which matters with so much hydrogen.", "The cohesive energy is relative to free atoms, and not to free molecules.", "An organic compound can lie far above the hull and still keep, since its bonds change only over high barriers.", "The groups are judged by their atoms' distances, and leave out bonds to metals.", "A label such as C1 counts that element's sites, in the structure's order.", "The formation energy is relative to graphite, H₂ molecules, O₂ molecules and N₂ molecules.", "Our list of phases has no other structure of this formula, so none was compared.", "In a crystal of molecules, the gap in r²SCAN+rVV10 was typically 35 to 45% narrower than by G₀W₀ in our tests."], "values": {"formation_energy_eV_per_atom": 0.008, "energy_above_hull_meV_per_atom": 305, "cohesive_energy_eV_per_atom": 5.35, "band_gap_eV": 3.12, "gap_is_direct": false, "least_direct_gap_eV": 3.21, "density_g_per_cm3": 1.5, "volume_Å3_per_atom": 9.41, "magnetic_order": "none", "covalent_groups_of_non_metals_per_formula_unit": {"C18H12N2O2": 1}, "dimensions_of_bonding": 0, "is_polar": false, "nearest_neighbours_Å": {"C–H": 1.08, "C–N": 1.32, "C–C": 1.36, "C–O": 1.36}, "neighbours": {"C1, C2, C3, C4, C6, C8, C10, C12, C13, C15, C17 and C18": "1 H at 1.08 Å and 2 C at 1.36 to 1.41 Å (C–C–C 104 to 120°)", "C5 and C16": "3 C at 1.40 to 1.45 Å", "C7 and C14": "1 O at 1.36 Å and 2 C at 1.36 to 1.45 Å", "C9 and C11": "1 N at 1.32 Å and 2 C at 1.41 to 1.45 Å", "H1, H2, H3, H4, H5, H6, H7, H8, H9, H10, H11 and H12": "1 C at 1.08 Å", "O1 and O2": "1 C at 1.36 Å and 1 N at 1.39 Å (C–O–N 110°)", "N1 and N2": "1 C at 1.32 Å and 1 O at 1.39 Å (C–N–O 105°)"}, "lowest_mixture_of_other_formulas": [{"formula": "C", "share_of_atoms": 0.515}, {"formula": "NH3·H2O", "space_group": "Pbca", "share_of_atoms": 0.412, "formation_energy_eV_per_atom": -0.675}, {"formula": "CH4", "space_group": "I-43m", "share_of_atoms": 0.073, "formation_energy_eV_per_atom": -0.258, "structure_is_from": "the Materials Project"}], "energy_above_that_mixture_meV_per_atom": 305}, "structure": {"cell": {"a": 5.828, "b": 8.643, "c": 13.027, "alpha": 100.38, "beta": 90.46, "gamma": 97.13}, "sites": [["C", "2i", 0.0007, 0.4636, 0.257], ["C", "2i", 0.0738, 0.3459, 0.8494], ["C", "2i", 0.1065, 0.8119, 0.962], ["C", "2i", 0.1427, 0.4348, 0.7736], ["C", "2i", 0.1425, 0.6433, 0.1059], ["C", "2i", 0.2138, 0.4502, 0.2115], ["C", "2i", 0.2169, 0.7346, 0.0263], ["C", "2i", 0.2556, 0.1687, 0.5185], ["C", "2i", 0.267, 0.9456, 0.8105], ["C", "2i", 0.2852, 0.5399, 0.1368], ["C", "2i", 0.2841, 0.865, 0.8984], ["C", "2i", 0.2882, 0.6938, 0.4838], ["C", "2i", 0.3263, 0.2503, 0.4397], ["C", "2i", 0.3376, 0.0696, 0.6796], ["C", "2i", 0.3568, 0.7777, 0.4054], ["C", "2i", 0.4133, 0.1538, 0.5967], ["C", "2i", 0.4459, 0.6794, 0.5611], ["C", "2i", 0.4487, 0.0195, 0.7579], ["H", "2i", 0.0747, 0.175, 0.0433], ["H", "2i", 0.0547, 0.6076, 0.6851], ["H", "2i", 0.0776, 0.1162, 0.5197], ["H", "2i", 0.1107, 0.6382, 0.4835], ["H", "2i", 0.1864, 0.2673, 0.8736], ["H", "2i", 0.2037, 0.2572, 0.3783], ["H", "2i", 0.2332, 0.788, 0.3451], ["H", "2i", 0.3093, 0.4241, 0.7385], ["H", "2i", 0.3222, 0.3661, 0.2315], ["H", "2i", 0.368, 0.9717, 0.2254], ["H", "2i", 0.3932, 0.6121, 0.6214], ["H", "2i", 0.4495, 0.5274, 0.1001], ["O", "2i", 0.1065, 0.0284, 0.6849], ["O", "2i", 0.445, 0.7441, 0.0043], ["N", "2i", 0.0618, 0.9501, 0.7683], ["N", "2i", 0.4867, 0.8263, 0.9229]], "relaxed_in": "r²SCAN+rVV10", "before_relaxation": {"source": "a measured one from the Crystallography Open Database", "space_group": "P-1", "cell": {"a": 5.852, "b": 8.927, "c": 13.126, "alpha": 98.92, "beta": 91.03, "gamma": 96.14}, "sites": [["C", "2i", 0.0021, 0.4668, 0.2537], ["C", "2i", 0.0671, 0.3412, 0.8497], ["C", "2i", 0.1109, 0.8107, 0.9604], ["C", "2i", 0.1366, 0.4292, 0.7752], ["C", "2i", 0.1446, 0.6441, 0.1048], ["C", "2i", 0.2112, 0.4502, 0.2076], ["C", "2i", 0.2191, 0.7352, 0.0251], ["C", "2i", 0.2621, 0.1652, 0.5175], ["C", "2i", 0.2708, 0.9451, 0.81], ["C", "2i", 0.2829, 0.5385, 0.1339], ["C", "2i", 0.2881, 0.8639, 0.8984], ["C", "2i", 0.2923, 0.6945, 0.4793], ["C", "2i", 0.3319, 0.246, 0.4396], ["C", "2i", 0.3411, 0.0686, 0.6806], ["C", "2i", 0.3602, 0.7768, 0.4016], ["C", "2i", 0.4155, 0.1531, 0.5976], ["C", "2i", 0.4459, 0.6825, 0.5585], ["C", "2i", 0.4501, 0.0184, 0.7584], ["H", "2i", 0.0442, 0.1755, 0.0427], ["H", "2i", 0.0451, 0.5918, 0.6961], ["H", "2i", 0.112, 0.1187, 0.5164], ["H", "2i", 0.1427, 0.647, 0.4783], ["H", "2i", 0.1616, 0.2725, 0.8693], ["H", "2i", 0.2294, 0.2523, 0.3858], ["H", "2i", 0.256, 0.7852, 0.3489], ["H", "2i", 0.277, 0.4183, 0.7443], ["H", "2i", 0.3034, 0.3796, 0.2263], ["H", "2i", 0.3929, 0.9705, 0.2257], ["H", "2i", 0.3998, 0.6266, 0.6102], ["H", "2i", 0.4238, 0.5276, 0.1036], ["O", "2i", 0.1105, 0.0287, 0.6841], ["O", "2i", 0.448, 0.7439, 0.0055], ["N", "2i", 0.0672, 0.9497, 0.7675], ["N", "2i", 0.4897, 0.8264, 0.924]]}}, "measured": ["Measured at 130 K: a = 5.852 Å, b = 8.927 Å, c = 13.126 Å, α = 98.92°, β = 91.03° and γ = 96.14° (Journal of Organic Chemistry, 2013; COD 4028426). The relaxed volume is 4.9% smaller. In the measured cell, the relaxed fractional coordinates put every atom but H within 0.07 Å of its measured place, and every H within 0.23 Å. A measured place of H is often rough, above all where it was found with X-rays, which hardly see H and put it too near the atom that it is bonded to."], "notes_on_the_results": {"notes": ["DFT reaches this structure both by itself and after a learned potential has taken the relaxation's first steps. No distortion of lower symmetry was looked for, except any that an order of spins or orbitals brings, so the crystal may be unstable against one.", "The strongest bonds, judged by their lengths, form separate C₁₈H₁₂O₂N₂ groups, and the shortest contact between those is H–H at 2.07 Å. Between atoms other than H it is C–O at 3.19 Å.", "No moments survive from a start with parallel spins.", "The band gap is indirect, from a point near k = (0.14, 0, −0.25) to the zone-boundary point k = (0.5, −0.5, 0). The least direct gap lies at a point near k = (−0.39, 0.06, 0.12). Here k is in the reciprocal axes of the conventional cell."]}, "run_times": {"relaxation_and_ground_state": ["The learned potential PET-MAD, first guess at the structure, which DFT may not use (68 atoms): 60 s on 4 vCPUs (Intel Xeon).", "r²SCAN+rVV10 single point, 2 runs (68 atoms, 16 k-points, spin-polarised): 35 to 39 s each on 16 vCPUs (Intel Xeon).", "r²SCAN+rVV10 relaxation, 5 runs (68 atoms): from 20 s (20 k-points, 2 steps) to 48 s (80 k-points, 2 steps) on 16 vCPUs, summing to 2.5 min.", "r²SCAN+rVV10 single point with band energies, 2 runs (68 atoms, 20 k-points): 49 s (bands at 60 k-points) and 53 s (bands at 110 k-points) on 16 vCPUs (Intel Xeon).", "Together these used 91 vCPU-minutes."]}}